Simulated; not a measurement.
{"formula": "Pt7Ag4", "space_group": "Cm", "property": "plasma frequency and Fermi velocity", "method": {"name": "r²SCAN", "program": "The DFT code and BoltzTraP2 26.3.1", "known_error": "In our tests on 28 metals, its plasma frequencies missed the measured ones by 13% in the median and were mostly too high, most of all in the magnets Fe and FeSn, at 1.7 and 2.6 times the measured."}, "notes": ["BoltzTraP2 interpolated the bands from 2737 irreducible k-points. The sums over the Fermi surface are at 300 K, without spin–orbit coupling. The plasma frequency is Drude's, unscreened. All electrons are taken to have one mean free path λ, which isn't calculated. Correlations that make electrons heavier are left out."], "structure": {"cell": {"a": 12.49, "b": 2.773, "c": 11.754, "beta": 120.92}, "sites": [["Pt", "2a", 0, 0, 0], ["Pt", "2a", 0.0703, 0, 0.6392], ["Pt", "2a", 0.1638, 0, 0.2713], ["Pt", "2a", 0.3496, 0, 0.5395], ["Pt", "2a", 0.4417, 0, 0.1738], ["Pt", "2a", 0.5305, 0, 0.8161], ["Pt", "2a", 0.7216, 0, 0.092], ["Ag", "2a", 0.264, 0, 0.9065], ["Ag", "2a", 0.6217, 0, 0.4559], ["Ag", "2a", 0.8008, 0, 0.7219], ["Ag", "2a", 0.8946, 0, 0.3591]], "relaxed_in": "r²SCAN", "starting_structure": "a calculated one from the Alexandria database"}, "values": {"plasma_frequency_eV": 4.18, "rms_fermi_velocity_1e5_m_per_s": 3.5, "resistivity_times_mean_free_path_1e-16_ohm_m2": 11.8, "lowest_plasma_frequency_eV": 2.84, "highest_plasma_frequency_eV": 5.79, "resistivity_times_mean_free_path_along_best_axis_1e-16_ohm_m2": 6.62, "resistivity_times_mean_free_path_along_worst_axis_1e-16_ohm_m2": 22.8}, "ground_state": {"method": "r²SCAN", "program": "dft", "energy_above_hull_meV_per_atom": 44, "magnetic_order": "none"}, "notes_on_the_results": {"notes": ["The plasma frequency is 5.79 eV along b, 3.30 at 8° from c and 2.84 at 8° from the normal to the bc plane, with a root mean square of 4.18. On their own k-mesh, these sums have 0.87 states per eV and atom at the Fermi level.", "The resistivity times λ is 6.62 × 10⁻¹⁶ Ω m² along b, 16.8 at 3° from c and 22.8 at 3° from the normal to the bc plane, with a harmonic mean of 11.8.", "The remaining notes are on the crystal's structure and ground state.", "Another structure of this formula, one from Alexandria in space group C2/m, lies 19 meV per atom below the crystal."]}, "run_times": {"this_property": ["r²SCAN single point with band energies, 11 runs (11 atoms, 300 k-points): from 47 s (bands at 125 k-points) to 2.1 min (bands at 454 k-points) on 16 vCPUs (Intel Xeon), summing to 14 min.", "BoltzTraP2, band interpolation and Boltzmann transport, 4 runs (11 atoms, 14 bands): from 8 s (125 irreducible k-points) to 37 s (2,737 irreducible k-points) on 4 vCPUs (Intel Xeon), summing to 65 s.", "Together these used 3.8 vCPU-hours."]}}